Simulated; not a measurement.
{"property": "capture of carriers at a defect's level", "host": "β-Si₃N₄", "formula": "Si3N4", "space_group": "P6_3/m", "defect": "As on a site of Si", "symbol": "As_Si", "level": "(0/-1)", "method": "Every value is calculated by DFT, and not measured, in our plane-wave PAW DFT code. Each is under its method's name: the screened hybrid HSE06; DD-r²SCAN, which is r²SCAN with a share of 1/ε∞ = 0.248 of unscreened exact exchange; the middle-range hybrid HISS; or plain r²SCAN, whose gap is too narrow. The cell has 168 sites, on r²SCAN's lattice, with one mean-value k-point and smooth cutoffs centred on 480 eV (HSE06 and HISS) and 510 eV (DD-r²SCAN and r²SCAN). Each charge's start came from a search of many sites, shapes and spins in r²SCAN and HSE06. HSE06 relaxed those starts. To find two states that a downhill path joins, one charge's structure is then given the other charge and relaxed. Each method relaxed both states at those spins, and followed each along the line through the minima, with closed shells kept unpolarised. Lower electronic states were searched for at both minima's structures, and not at the other points. The points take a looser SCF tolerance than the default, which moved a test's energy by under 0.2 meV. Where the carrier leaves its orbital on the defect, the difference of the two curves is extended as a straight line. Levels have Kumagai and Oba's correction (Phys. Rev. B 89, 195205), and count from that method's own band edges. The ions beyond the cell are added, as a second vibration that a point charge displaces, to the relaxation energies, Huang–Rhys factors, light, barriers and cross-sections. Cross-sections follow Alkauskas, Yan and Van de Walle (Phys. Rev. B 90, 075202), on each method's anharmonic curves. All take HSE06's electron–phonon coupling with the bands within 26 meV of the edge, uncorrected for the cell's charge, and a point charge's Sommerfeld factor at HSE06's harmonic mean mass. That analysis is by our own code. There is no spin–orbit coupling, dispersion term, vibrational entropy or narrowing of the gap by vibrations.", "lab_check": {"result": "This kind missed most of the marks that were set before it was compared with measurements. Only its levels passed. The figures are HSE06's, mostly for Si, Ge and GaN, and no gate oxide or silicon nitride was checked.", "levels": "Passed in HSE06 and DD-r²SCAN, and missed in the other two. 55 of 57 were found, and missed by 0.13 eV on average (10% of the gap), and by up to 0.67. DD-r²SCAN's missed by 0.13, HISS's by 0.18 and r²SCAN's by 0.28. Differences within a host missed by 0.14 eV, which is 90% of their mean size, though those over 0.2 eV had the right sign in 93% of pairs. The only three in oxides (Ga₂O₃ and ZnO) were all about 0.4 eV too shallow (34 to 71% of their depth). HSE06's gaps of GaN and AlN are 8% too narrow, and the other hybrids' 5 to 16% too wide. Oxides' gaps may be further off.", "relaxation_energies": "Missed. 20 were too large by 0.17 eV on average (53% of the measured mean), as an offset and not a factor, and the other hybrids' were larger still. In GaN about 0.07 eV of that comes from how the measured ones are defined. Changes within a host were good to 28%, and those over 0.1 eV had the right sign in 96% of pairs. Ten phonon energies were 37% too low, largely as they leave out the ions beyond the cell.", "light": "Missed. All 16 energies were too low, by 0.45 eV on average (17%; DD-r²SCAN's missed by 12% and HISS's by 11%) and by up to 1.3 in ZnO, though changes over 0.2 eV within a host all had the right sign. Ten widths in GaN were within 11% on average, but their order was unreliable.", "cross_sections": "Missed badly. 30 of 44 got a value. The 16 that release under three times their relaxation energy were off by a median factor of 10, and by up to 10⁵. The other 14 were off by a median factor of about 6,000, and by up to 10¹⁰ or more, nearly all too low, as were all 7 at attractive centres.", "barriers": "Missed. The cross-sections' own had a value for only 11, which missed by 0.02 eV on average, or as much as their size. Of the 16 classical barriers on the curves, 8 were under 0.1 eV, and the rest were 0.12 to 2.3 eV. So a high barrier or a small cross-section here doesn't show that the real capture is slow."}, "known_error": "A random sample, of 69 levels of 25 defects, was repeated in HSE06 in a cell about twice as large, at one k-point. In gaps over 2 eV the levels moved by 0.3% of the gap on average, the relaxation energies by 1.5% of their mean and the barriers by 5% of theirs. In narrower gaps those were 1.3%, 7% and 27%, the last mostly in a few cases. Cross-sections typically moved under twofold, but at worst by over 10⁵ (in Ge). By the later, fuller set of those repeats, about one in nine distances between the minima, and one in seven Huang–Rhys factors, moved by 10% or more. Searching 26 crossings in all coordinates changed their barriers by about 20% of their mean, and lowered 5 by over 0.1 eV. In a small cell, VASP's HSE06 repeated 172 sums of the two relaxation energies to 0.3% of their mean in the wider gaps, and to 0.5% in the narrower. In one more it ended in another electronic state, and was 55% higher. A barrier that rests on an extended curve is rough. Searching 47 defects again, with three times the random moves, found a state that was over 0.1 eV lower at 5 of their 154 stable charges (3%), all in oxides.", "definitions": "Q is the mass-weighted distance along the straight line from the higher charge's minimum (x = 0) to the lower's (x = 1). A charge's relaxation energy is its energy at the other's structure above its own minimum. Its phonon energy is from the cell's curvature along Q about that minimum, and its Huang–Rhys factor counts the phonons in its relaxation. A barrier on the curves is the least classical energy at which the two states meet, with the carrier at its band's edge. Tunnelling or a crossing off the line can make a real activation energy far lower, and a repulsive centre's field adds to it. Marcus's is (released − λ)²/4λ, for the mean relaxation energy λ, where the two are within twofold. A capture is inverted if it releases more than the final charge's relaxation energy. Light's energies are vertical ones, between the level and that band's edge. They're given where they lie in the gap and both charges keep the carrier on the defect, and don't show that it glows. A width is at half height, for a Gaussian. It takes one vibration along the line for all those in the cell, and so is narrower than they would give wherever soft and stiff ones both take part. A cross-section is for direct capture by many phonons alone, into one final structure, and is the coefficient over √(3kT/m), with the density-of-states mass. It leaves out capture through excited or hydrogen-like states, other vibrations, Auger capture and light, so a real one can be far larger. The carrier is taken to be in its band, though many oxides trap holes by themselves. A host's atom between the sites, with an empty site beside it, has sometimes just swung aside by about 1 Å, with its bonds whole. A small v is a vacancy.", "notes_with_values_in_HSE06_unless_they_name_another_method": ["Some of these results are doubtful; see the notes after them."], "band_gap_eV": {"HSE06": 5.77, "DD-r²SCAN": 6.95, "HISS": 6.62, "r²SCAN": 4.99}, "level_above_valence_band_eV": {"HSE06": 3.43, "DD-r²SCAN": 4.09, "HISS": 3.98, "r²SCAN": 2.86}, "distance_between_the_minima_u½Å": {"HSE06": 3.5, "DD-r²SCAN": 3.4, "HISS": 3.4, "r²SCAN": 3.31}, "longest_move_of_an_atom_Å": {"HSE06": 0.66, "DD-r²SCAN": 0.64, "HISS": 0.65, "r²SCAN": 0.61}, "part_of_each_relaxation_energy_from_ions_beyond_the_cell_eV": 0.21, "states": [{"charge": 0, "net_spin_μB": 1, "structure_in_HSE06": "One As lies on a 4-fold site of Si, with 4 N at 1.84 to 1.93 Å.", "relaxation_energy_eV": {"HSE06": 1.45, "DD-r²SCAN": 1.49, "HISS": 1.54, "r²SCAN": 1.33}, "phonon_energy_meV": {"HSE06": 36, "DD-r²SCAN": 37, "HISS": 39, "r²SCAN": 35}, "Huang_Rhys_factor": {"HSE06": 36.0, "DD-r²SCAN": 36.0, "HISS": 36.0, "r²SCAN": 34.0}}, {"charge": -1, "net_spin_μB": 0, "structure_in_HSE06": "One As lies on a 4-fold site of Si, with 4 N at 1.88 to 2.41 Å.", "relaxation_energy_eV": {"HSE06": 1.27, "DD-r²SCAN": 1.37, "HISS": 1.45, "r²SCAN": 1.17}, "phonon_energy_meV": {"HSE06": 34, "DD-r²SCAN": 36, "HISS": 36, "r²SCAN": 34}, "Huang_Rhys_factor": {"HSE06": 33.0, "DD-r²SCAN": 34.0, "HISS": 36.0, "r²SCAN": 30.0}}], "electron_capture": {"reaction": "As_Si(0) + e⁻ → As_Si(-1)", "centre": "neutral", "energy_released_eV": {"HSE06": 2.34, "DD-r²SCAN": 2.86, "HISS": 2.64, "r²SCAN": 2.13}, "Marcus's_barrier_eV": {"HSE06": 0.17, "DD-r²SCAN": 0.36, "HISS": 0.22, "r²SCAN": 0.16}, "emitted_light_eV": {"HSE06": 1.06, "DD-r²SCAN": 1.5, "HISS": 1.19, "r²SCAN": 0.97}, "its_width_at_0_K_eV": {"HSE06": 0.47, "DD-r²SCAN": 0.48, "HISS": 0.49, "r²SCAN": 0.47}, "absorbed_light_that_frees_the_carrier_eV": {"HSE06": 3.79, "DD-r²SCAN": 4.36, "HISS": 4.18, "r²SCAN": 3.46}, "doubts_on_the_cross_section": "With the coupling at As_Si(0) instead, HSE06 gives 4.8e-19 cm².", "direct_multiphonon_cross_section_at_300_K_cm²": {"HSE06": 1.6e-16, "DD-r²SCAN": 4.8e-19, "HISS": 4.6e-17, "r²SCAN": 5.4e-16}, "its_range_among_the_hybrids_in_decades": 2.5, "in_HSE06": {"coupling_eV_per_u½Å": 0.17, "coupling_taken_at": "As_Si(-1)", "Sommerfeld_factor_at_300_K": 1.0, "coefficient_at_300_K_cm³_per_s": 2.3e-09, "cross_section_cm²": {"150 K": 1.6e-16, "450 K": 2.2e-16}, "its_activation_energy_near_300_K_eV": 0.01}}, "hole_capture": {"reaction": "As_Si(-1) + h⁺ → As_Si(0)", "centre": "attractive", "energy_released_eV": {"HSE06": 3.43, "DD-r²SCAN": 4.09, "HISS": 3.98, "r²SCAN": 2.86}, "barrier_rests_on_an_extended_curve_in": "HSE06, DD-r²SCAN and HISS", "Marcus's_barrier_eV": {"HSE06": 0.78, "DD-r²SCAN": 1.24, "HISS": 1.03, "r²SCAN": 0.52}, "emitted_light_eV": {"HSE06": 1.98, "DD-r²SCAN": 2.59, "HISS": 2.44, "r²SCAN": 1.52}, "its_width_at_0_K_eV": {"HSE06": 0.56, "DD-r²SCAN": 0.57, "HISS": 0.58, "r²SCAN": 0.55}, "absorbed_light_that_frees_the_carrier_eV": {"HSE06": 4.7, "DD-r²SCAN": 5.45, "HISS": 5.44, "r²SCAN": 4.02}, "doubts_on_the_cross_section": "With the coupling at As_Si(-1) instead, HSE06 gives 1.1e-22 cm². An attractive centre often captures much faster through its hydrogen-like states.", "direct_multiphonon_cross_section_at_300_K_cm²": {"HSE06": 3.7e-21, "DD-r²SCAN": "under 1e-24", "HISS": 5.1e-24, "r²SCAN": 1.7e-18}, "in_HSE06": {"coupling_eV_per_u½Å": 0.023, "coupling_taken_at": "As_Si(0)", "Sommerfeld_factor_at_300_K": 21.0, "coefficient_at_300_K_cm³_per_s": 4.3e-14, "cross_section_cm²": {"150 K": 1.7e-21, "450 K": 1.2e-20}, "its_activation_energy_near_300_K_eV": 0.06}}, "agreement_between_methods": {"the_level_lies": {"in the gap's upper half": "HSE06, DD-r²SCAN, HISS and r²SCAN"}, "the_lower_barrier_on_the_curves_is": {"the electron's": "HSE06, DD-r²SCAN, HISS and r²SCAN"}, "the_electron's_capture_is": {"inverted": "HSE06, DD-r²SCAN, HISS and r²SCAN"}, "the_hole's_capture_is": {"inverted": "HSE06, DD-r²SCAN, HISS and r²SCAN"}, "range_of_λ_among_the_hybrids_as_percent_of_its_mean": 9}, "atoms_in_HSE06": {"orbital_that_takes_the_carrier": "By Löwdin's projections at x = 0.5 and one k-point, which can make like atoms differ, it has 34% on As1 (mostly s), 29% on N4 (mostly p), 11% on N3 (mostly p) and 6% on N2 (mostly p), and 1% on the half of the atoms that is furthest from the defect.", "bonds_and_near_distances_that_change_most_Å_from_0_to_-1": ["N4–As1 1.929 → 2.409", "N3–N4 3.40 → 3.72", "N4–Si1 1.709 → 1.629", "Si3–N2 1.749 → 1.693", "N1–As1 1.838 → 1.890", "N3–As1 1.927 → 1.878", "N4–Si2 1.677 → 1.629"], "columns": "atom | place at x = 0, in Å from the defect's middle | move to x = 1, in Å | moments at x = 0 and 1, in μB | Bader charges likewise", "nearest_atoms": ["As1 | 0.00 0.00 0.00 | -0.13 -0.03 0.01 | 0.29 0.00 | 1.95 1.60", "N1 | 1.38 -1.22 0.00 | -0.04 0.01 -0.08 | 0.06 0.00 | -2.08 -2.13", "N2 | -1.44 -1.16 0.00 | -0.05 -0.17 -0.07 | 0.02 0.00 | -2.10 -2.15", "N3 | -0.16 0.89 -1.70 | 0.06 -0.05 0.05 | 0.20 0.00 | -2.08 -2.14", "N4 | -0.16 0.90 1.70 | 0.49 0.29 0.33 | 0.20 0.00 | -2.08 -2.28", "Si1 | -0.28 2.59 1.50 | 0.08 0.07 0.08 | 0.02 0.00 | 3.19 3.18", "Si2 | -0.07 -0.14 3.02 | 0.07 0.08 0.01 | 0.03 0.00 | 3.20 3.19", "Si3 | -2.25 -1.65 -1.47 | -0.04 -0.07 -0.04 | 0.01 0.00 | 3.19 3.19", "N5 | 2.73 1.23 2.91 | 0.14 0.01 0.03 | 0.00 0.00 | -2.39 -2.39"]}, "curves_in_HSE06": {"columns": "x | Q in u½Å | the cell's energy in eV above its own minimum, of As_Si(0) | of As_Si(-1). Brackets mark a point that the curve leaves out, as one charge's electrons are changing their state there or before it, and a dash one that wasn't obtained.", "points": ["-0.91 | -3.20 | 2.606 | 4.230", "-0.70 | -2.44 | 1.416 | 3.064", "-0.49 | -1.71 | 0.632 | 2.215", "-0.30 | -1.05 | 0.213 | 1.662", "0.00 | 0.00 | 0.000 | 1.066", "0.17 | 0.58 | 0.046 | 0.809", "0.33 | 1.17 | 0.164 | 0.570", "0.50 | 1.75 | 0.342 | 0.351", "0.67 | 2.33 | 0.580 | 0.168", "0.83 | 2.92 | 0.882 | 0.045", "1.00 | 3.50 | 1.249 | 0.000", "1.30 | 4.55 | 2.074 | 0.164", "1.56 | 5.48 | 2.993 | 0.624", "1.83 | 6.39 | (4.082) | 1.426", "2.08 | 7.29 | – | 2.628"]}, "host_crystal": {"primitive_cell_Å": ["0.0000 0.0000 -2.9061", "3.8027 -6.5865 0.0000", "-7.6055 0.0000 0.0000"], "supercell_matrix": [[0, 2, 1], [0, 1, -1], [-4, -1, 0]], "nearest_image_Å": 13.2, "means_over_directions_in_r²SCAN": {"optical_permittivity": 4.02, "static_permittivity": 7.75, "mean_longitudinal_optical_phonon_meV": 130}, "masses_of_one_band_and_valley_in_HSE06": {"electron": {"density_of_states": 0.71, "harmonic_mean": 0.47}, "hole": {"density_of_states": 1.0, "harmonic_mean": 0.96}}}, "notes_on_the_results": {"notes_with_values_in_HSE06_unless_they_name_another_method": ["As_Si(0) is never the lowest charge (a negative U), by at least 0.53 eV: +1 and -1 are equal at 3.13 eV from the valence band's edge.", "This As_Si(-1) lies 0.83 eV above the lowest that was found at that charge, and so is metastable. The level between the two charges' lowest states is at 2.60 eV from the valence band's edge.", "In HSE06, DD-r²SCAN, HISS and r²SCAN an atom moves by over 0.6 Å, so one straight vibration describes the change only roughly."]}, "run_times": ["HSE06 relaxation and search for lower electronic states in our DFT code, 4 runs (168 atoms): 15 to 31 s each on one H200.", "HSE06 in our DFT code: both charges' relaxations, the points of both curves, and the searches for lower electronic states (168 atoms): 146 s on one H200.", "HSE06 relaxation of the perfect supercell, and band edges in the primitive cell, in our DFT code (168 atoms): 27 s on one H200.", "HSE06 electron–phonon couplings with the band edges in our DFT code (168 atoms): 81 s on one H200.", "DD-r²SCAN in our DFT code: both charges' relaxations, the points of both curves, and the searches for lower electronic states (168 atoms): 187 s on one H200.", "DD-r²SCAN relaxation of the perfect supercell, and band edges in the primitive cell, in our DFT code (168 atoms): 17 s on one H200.", "HISS in our DFT code: both charges' relaxations, the points of both curves, and the searches for lower electronic states (168 atoms): 217 s on one H200.", "HISS relaxation of the perfect supercell, and band edges in the primitive cell, in our DFT code (168 atoms): 37 s on one H200.", "r²SCAN in our DFT code: both charges' relaxations, the points of both curves, and the searches for lower electronic states (168 atoms): 470 s on 32 vCPUs (Intel Xeon).", "r²SCAN relaxation of the perfect supercell, and band edges in the primitive cell, in our DFT code (168 atoms): 12 s on 32 vCPUs (AMD EPYC)."]}